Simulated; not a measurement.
{"material": "amorphous SiO₂/largely crystalline HfO₂ with an oxide layer of 50% B and 50% La", "family": "dipole layers between amorphous silica and largely crystalline hafnia", "design": {"dopant": "B", "codopant": "La", "share": 50}, "added_cations_1e14_per_cm2": {"B": 3.63, "La": 3.63}, "method": "Learned potentials made this structure. NEP89 quenched the two films, and PET-MAD relaxed them, and then, with every mass set to 25 u, melted the middle of the stack at 5000 K, held it at 3200 K for 4.5 ps, cooled it to 1400 K in 9 ps and then to 100 K, and relaxed it. r²SCAN at 500 eV (PAW, Γ point, dipole correction) then relaxed it for up to 12 steps, towards 0.12 eV/Å. Atoms tagged 0 stayed where the potentials put them, and those tagged 2 moved as one body. The undoped stacks' and crystalline oxides' values were calculated beforehand in the DFT code, with the same PAW files. A threshold shift is the vacuum step of a blank, which is the same stack with a layer of HfO₂, less this stack's.", "check_against_measurements": "This method missed its check: for six elements, differences between mean shifts were 0.32 V off, where 0.25 was allowed and predicting no change gives 0.44. That supports a large change's direction, and not its size. The other quantities are unchecked.", "limits": "There is no silicon channel, gate metal or fixed charge, and the layer was put at the interface by hand. The potentials have no explicit long-range electrostatics. PET-MAD's energies favour large dipoles more than r²SCAN's do, so it probably exaggerates differences between layers. The slab's free faces can set its gap. The melt's height is fixed by an assumed volume for each oxide, which the added thickness mostly repeats.", "note": "This is one small glass. Its step scatters from glass to glass by 0.6 to 1.2 V, depending on the layer, so only the mean of many is a prediction. A state's shares are as the DFT code divides it among the atoms, and another division would give other shares.", "zero_of_the_shifts": "The blank only adds HfO₂ to HfO₂, which should shift nothing, yet its vacuum step lies 0.26 ± 0.05 V from that of the stack with no layer, for an unknown cause. So the zero of these shifts is unsure by about that much, and those from the blank were mostly more negative than the measured ones.", "threshold_shift_of_all_cells_V": {"mean": -0.439, "standard_error": 0.071, "cells": 127, "mean_from_the_stack_with_no_layer": -0.179}, "r2SCAN": {"vacuum_step_hafnia_less_silica_eV": -0.375, "slab_gap_eV": 4.401, "highest_filled_state_shares": {"O": 0.91, "Si": 0.0, "Hf": 0.02, "La": 0.06, "B": 0.01}, "lowest_empty_state_shares": {"O": 0.53, "Si": 0.16, "Hf": 0.06, "La": 0.24, "B": 0.01}, "threshold_shift_V": -1.465, "largest_force_left_eV_per_angstrom": 0.097, "dopants": {"B": {"effective_coordination_number": 2.93, "oxygen_bond_angstrom": 1.367, "share_of_its_oxygens_on_Si": 0.42, "share_of_its_oxygens_on_Hf": 0.42}, "La": {"effective_coordination_number": 3.81, "oxygen_bond_angstrom": 2.319, "share_of_its_oxygens_on_Si": 0.56, "share_of_its_oxygens_on_Hf": 0.38}}, "Si_O_Si_bridges": 41, "oxygens_on_one_Si": 14, "O_O_bonds": 0}, "structure_from_the_learned_potentials": {"cell_angstrom": [10.5, 10.5, 29.0], "elements": "O Si O Si O O Si Si O Si O Si O O O O Si O O O O Si Si O O O Si O O O O O Si O O O O Si O O O O Si O O Si Si Si O O O Si O O Si O O O O O O Si Si O O O O O Si Si Si Si O Hf O O Hf O O O Hf Hf O O O Hf O Hf O Hf O O Hf O O O O Hf O O O O O Hf Hf O O Hf Hf O O Hf Hf O Hf O O Hf O O O O O O O O Hf O Hf O Hf O O O O O O Hf O O O Hf Hf Hf La O B O La O O O O O O O La B B O O B La O", "tags": "00111000011111000101011110011001010101110110101111110011011000000000001111222222211212111121222212111111212122222222212111122221112212121111211111111111111111111111", "positions_angstrom": [[10.264, 2.8, 5.38], [2.263, 7.018, 6.924], [2.51, 3.886, 15.401], [7.214, 9.061, 12.413], [3.732, 6.573, 10.773], [3.798, 2.827, 8.169], [10.419, 5.594, 7.42], [8.931, 3.667, 5.888], [3.517, 6.931, 5.921], [6.201, 5.636, 16.23], [4.901, 1.185, 10.123], [3.933, 2.455, 9.734], [7.432, 4.195, 11.809], [4.171, 9.02, 9.847], [2.628, 7.058, 8.505], [5.298, 7.05, 7.745], [6.586, 6.3, 8.337], [5.878, 6.987, 15.283], [7.691, 7.498, 8.402], [8.764, 5.927, 10.198], [1.378, 5.684, 6.741], [9.618, 9.878, 13.845], [6.108, 8.648, 15.364], [8.98, 3.087, 9.975], [0.459, 0.309, 10.682], [4.754, 1.205, 6.228], [3.985, 2.627, 6.565], [6.392, 9.657, 11.043], [7.664, 7.533, 12.424], [5.816, 10.239, 8.198], [1.142, 0.468, 6.01], [7.255, 8.844, 16.448], [9.658, 3.0, 8.45], [4.793, 9.447, 15.87], [2.437, 2.69, 6.016], [0.7, 2.471, 12.096], [10.167, 6.987, 8.196], [4.843, 5.381, 10.746], [4.356, 3.868, 10.405], [6.224, 9.251, 13.798], [7.506, 3.908, 5.102], [1.733, 8.423, 10.493], [5.376, 10.128, 9.822], [3.308, 9.922, 7.32], [9.903, 4.689, 12.106], [5.055, 7.336, 6.158], [0.577, 9.411, 9.884], [9.043, 7.275, 9.315], [6.08, 5.756, 9.776], [0.605, 3.134, 16.566], [9.632, 8.626, 10.0], [0.727, 3.941, 12.75], [1.452, 8.335, 6.416], [1.031, 9.946, 8.416], [3.106, 7.794, 9.875], [2.464, 2.021, 10.232], [5.306, 8.948, 5.934], [2.048, 4.796, 12.661], [5.85, 3.138, 13.283], [5.923, 6.235, 5.292], [10.247, 4.506, 8.602], [1.723, 9.815, 6.995], [6.281, 4.722, 5.863], [6.855, 5.044, 7.353], [4.933, 3.802, 5.935], [8.547, 2.899, 7.271], [9.44, 5.187, 6.198], [0.447, 2.175, 7.865], [0.943, 2.064, 6.295], [4.836, 10.209, 6.892], [1.524, 1.329, 11.327], [8.763, 4.45, 10.928], [0.997, 8.543, 16.632], [0.285, 9.227, 18.471], [0.584, 6.378, 23.834], [0.578, 8.82, 23.896], [9.333, 2.432, 23.473], [2.329, 6.428, 21.876], [4.079, 6.377, 23.833], [2.33, 1.18, 21.892], [2.329, 7.674, 23.465], [3.84, 3.316, 17.246], [6.062, 0.466, 18.245], [9.33, 9.152, 22.083], [9.044, 8.151, 18.728], [5.832, 2.432, 23.473], [4.09, 0.165, 20.302], [5.566, 1.602, 19.673], [2.352, 10.455, 14.66], [2.471, 6.14, 19.657], [5.827, 6.432, 21.875], [9.353, 5.27, 18.25], [0.582, 5.015, 22.358], [2.33, 3.898, 22.076], [7.581, 8.82, 23.898], [0.581, 3.577, 23.892], [7.748, 0.018, 20.262], [9.33, 7.676, 23.466], [7.434, 2.629, 20.049], [6.466, 8.279, 19.507], [9.295, 0.135, 18.122], [4.85, 4.741, 16.004], [3.603, 2.387, 19.105], [9.51, 6.55, 19.773], [4.08, 10.267, 22.374], [0.494, 10.363, 20.217], [9.333, 6.428, 21.879], [0.393, 3.901, 18.423], [7.582, 10.268, 22.376], [5.832, 3.903, 22.079], [7.582, 1.135, 23.851], [2.331, 2.43, 23.474], [0.58, 10.267, 22.374], [9.334, 3.898, 22.074], [7.584, 5.014, 22.355], [0.584, 1.133, 23.85], [4.078, 8.818, 23.894], [9.166, 1.387, 19.761], [4.082, 1.132, 23.849], [9.741, 0.659, 14.777], [4.139, 5.176, 20.301], [5.747, 3.245, 18.157], [6.774, 1.442, 15.508], [5.832, 9.156, 22.086], [7.584, 3.577, 23.888], [5.831, 1.184, 21.892], [5.83, 7.674, 23.465], [0.88, 7.536, 19.465], [7.42, 9.528, 18.356], [9.011, 2.8, 18.137], [4.08, 5.014, 22.357], [2.329, 9.153, 22.083], [7.566, 5.466, 20.174], [9.331, 1.179, 21.893], [0.554, 5.123, 20.207], [7.579, 6.38, 23.829], [3.743, 1.578, 16.388], [2.328, 1.004, 19.783], [0.644, 2.34, 19.613], [2.089, 10.34, 18.117], [4.08, 3.575, 23.89], [7.518, 4.1, 18.644], [2.902, 9.7, 16.352], [5.578, 6.62, 19.659], [3.4, 5.718, 14.232], [2.297, 4.692, 18.162], [1.774, 10.371, 13.437], [0.628, 9.709, 13.163], [5.049, 1.233, 14.393], [7.592, 4.974, 15.738], [2.782, 7.726, 15.501], [5.34, 5.243, 12.306], [2.455, 0.554, 12.428], [0.751, 6.514, 15.172], [8.462, 10.088, 12.675], [6.344, 5.858, 17.858], [8.954, 6.433, 14.126], [1.413, 7.52, 15.742], [6.222, 4.12, 12.503], [3.837, 7.326, 18.921], [9.295, 8.477, 14.557], [1.19, 3.603, 15.435], [8.695, 2.331, 15.698], [0.294, 3.74, 14.346]]}, "structure_after_r2SCAN": {"cell_angstrom": [10.5, 10.5, 29.0], "elements": "O Si O Si O O Si Si O Si O Si O O O O Si O O O O Si Si O O O Si O O O O O Si O O O O Si O O O O Si O O Si Si Si O O O Si O O Si O O O O O O Si Si O O O O O Si Si Si Si O Hf O O Hf O O O Hf Hf O O O Hf O Hf O Hf O O Hf O O O O Hf O O O O O Hf Hf O O Hf Hf O O Hf Hf O Hf O O Hf O O O O O O O O Hf O Hf O Hf O O O O O O Hf O O O Hf Hf Hf La O B O La O O O O O O O La B B O O B La O", "tags": "00111000011111000101011110011001010101110110101111110011011000000000001111222222211212111121222212111111212122222222212111122221112212121111211111111111111111111111", "positions_angstrom": [[10.264, 2.8, 5.38], [2.263, 7.018, 6.924], [2.397, 3.927, 15.22], [7.217, 9.093, 12.281], [3.71, 6.591, 10.784], [3.798, 2.827, 8.169], [10.419, 5.594, 7.42], [8.931, 3.667, 5.888], [3.517, 6.931, 5.921], [6.047, 5.69, 15.956], [4.818, 1.182, 10.114], [3.886, 2.476, 9.732], [7.436, 4.213, 11.794], [4.146, 9.024, 9.83], [2.628, 7.058, 8.505], [5.298, 7.05, 7.745], [6.586, 6.3, 8.337], [5.677, 7.039, 15.039], [7.691, 7.498, 8.402], [8.698, 5.9, 10.114], [1.378, 5.684, 6.741], [9.598, 9.912, 13.711], [5.98, 8.681, 15.143], [8.943, 3.067, 9.944], [0.373, 0.347, 10.603], [4.754, 1.205, 6.228], [3.985, 2.627, 6.565], [6.404, 9.691, 10.934], [7.686, 7.571, 12.26], [5.816, 10.239, 8.198], [1.142, 0.468, 6.01], [7.118, 8.82, 16.234], [9.658, 3.0, 8.45], [4.702, 9.538, 15.63], [2.437, 2.69, 6.016], [0.639, 2.464, 12.049], [10.167, 6.987, 8.196], [4.816, 5.39, 10.741], [4.326, 3.878, 10.407], [6.162, 9.271, 13.592], [7.506, 3.908, 5.102], [1.711, 8.437, 10.488], [5.336, 10.144, 9.793], [3.308, 9.922, 7.32], [9.91, 4.735, 11.963], [5.055, 7.336, 6.158], [0.549, 9.417, 9.876], [9.032, 7.273, 9.306], [6.042, 5.749, 9.757], [0.508, 3.129, 16.387], [9.622, 8.616, 9.996], [0.692, 3.964, 12.627], [1.452, 8.335, 6.416], [1.031, 9.946, 8.416], [3.082, 7.804, 9.876], [2.385, 2.095, 10.162], [5.306, 8.948, 5.934], [2.04, 4.764, 12.489], [5.81, 3.091, 13.134], [5.923, 6.235, 5.292], [10.247, 4.506, 8.602], [1.723, 9.815, 6.995], [6.281, 4.722, 5.863], [6.855, 5.044, 7.353], [4.933, 3.802, 5.935], [8.547, 2.899, 7.271], [9.44, 5.187, 6.198], [0.447, 2.175, 7.865], [0.943, 2.064, 6.295], [4.836, 10.209, 6.892], [1.455, 1.355, 11.231], [8.727, 4.447, 10.868], [0.898, 8.65, 16.389], [0.101, 9.348, 18.188], [0.369, 6.508, 23.548], [0.364, 8.95, 23.61], [9.118, 2.562, 23.187], [2.115, 6.557, 21.59], [3.864, 6.507, 23.547], [2.116, 1.31, 21.606], [2.115, 7.803, 23.179], [3.655, 3.389, 17.004], [5.834, 0.529, 17.968], [9.115, 9.282, 21.797], [8.866, 8.278, 18.461], [5.618, 2.562, 23.188], [3.881, 0.286, 20.022], [5.383, 1.683, 19.394], [2.285, 10.547, 14.49], [2.277, 6.279, 19.357], [5.612, 6.561, 21.589], [9.166, 5.386, 17.97], [0.368, 5.145, 22.072], [2.116, 4.028, 21.79], [7.367, 8.95, 23.612], [0.366, 3.707, 23.606], [7.528, 0.147, 19.973], [9.116, 7.806, 23.18], [7.249, 2.742, 19.783], [6.298, 8.368, 19.24], [9.095, 0.255, 17.834], [4.716, 4.772, 15.734], [3.4, 2.514, 18.855], [9.304, 6.669, 19.487], [3.866, 10.397, 22.088], [0.274, 10.487, 19.934], [9.119, 6.558, 21.593], [0.205, 4.02, 18.183], [7.367, 10.398, 22.09], [5.618, 4.033, 21.793], [7.367, 1.265, 23.565], [2.116, 2.56, 23.188], [0.366, 10.397, 22.088], [9.12, 4.028, 21.788], [7.369, 5.144, 22.069], [0.369, 1.263, 23.564], [3.864, 8.948, 23.608], [8.975, 1.498, 19.481], [3.867, 1.262, 23.563], [9.776, 0.722, 14.588], [3.927, 5.314, 20.015], [5.561, 3.32, 17.896], [6.757, 1.313, 15.27], [5.617, 9.286, 21.8], [7.37, 3.707, 23.602], [5.617, 1.314, 21.606], [5.615, 7.804, 23.179], [0.68, 7.66, 19.18], [7.238, 9.63, 18.088], [8.829, 2.918, 17.867], [3.866, 5.144, 22.071], [2.115, 9.283, 21.797], [7.362, 5.578, 19.892], [9.117, 1.309, 21.607], [0.354, 5.255, 19.926], [7.364, 6.51, 23.543], [3.618, 1.613, 16.195], [2.123, 1.141, 19.524], [0.437, 2.474, 19.379], [1.894, 10.477, 17.883], [3.865, 3.705, 23.604], [7.323, 4.195, 18.381], [2.827, 9.831, 16.202], [5.389, 6.728, 19.372], [3.258, 5.843, 14.085], [2.1, 4.814, 17.893], [1.726, 10.37, 13.283], [0.6, 9.662, 13.026], [4.957, 1.226, 14.215], [7.443, 5.037, 15.471], [2.724, 7.871, 15.291], [5.343, 5.264, 12.283], [2.413, 0.52, 12.252], [0.749, 6.615, 14.927], [8.456, 10.127, 12.533], [6.16, 5.938, 17.578], [8.936, 6.488, 13.992], [1.361, 7.654, 15.515], [6.205, 4.124, 12.444], [3.652, 7.447, 18.6], [9.211, 8.548, 14.458], [1.085, 3.633, 15.275], [8.595, 2.349, 15.449], [0.196, 3.839, 14.203]]}, "run_times": ["melt and quench of 2 cells with the learned potential PET-MAD, 64 runs (164 atoms): 2,577 to 6,967 s each on 4 vCPUs (AMD EPYC, Intel Xeon).", "r²SCAN relaxation, 128 runs (164 atoms): 108 to 1,309 s each on 16 vCPUs (AMD EPYC, Intel Xeon).", "HSE06 single point, 4 runs (164 atoms): 462 to 639 s each on 16 vCPUs (AMD EPYC)."]}